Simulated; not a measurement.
{"material": "amorphous SiO₂/largely crystalline HfO₂ with an oxide layer of 75% Sr and 25% Ca", "family": "dipole layers between amorphous silica and largely crystalline hafnia", "design": {"dopant": "Sr", "codopant": "Ca", "share": 25}, "added_cations_1e14_per_cm2": {"Ca": 1.81, "Sr": 5.44}, "method": "Learned potentials made this structure. NEP89 quenched the two films, and PET-MAD relaxed them, and then, with every mass set to 25 u, melted the middle of the stack at 5000 K, held it at 3200 K for 4.5 ps, cooled it to 1400 K in 9 ps and then to 100 K, and relaxed it. r²SCAN at 500 eV (PAW, Γ point, dipole correction) then relaxed it for up to 12 steps, towards 0.12 eV/Å. Atoms tagged 0 stayed where the potentials put them, and those tagged 2 moved as one body. The undoped stacks' and crystalline oxides' values were calculated beforehand in the DFT code, with the same PAW files. A threshold shift is the vacuum step of a blank, which is the same stack with a layer of HfO₂, less this stack's.", "check_against_measurements": "This method missed its check: for six elements, differences between mean shifts were 0.32 V off, where 0.25 was allowed and predicting no change gives 0.44. That supports a large change's direction, and not its size. The other quantities are unchecked. No measured shift was compared for Ca. Measured with Sr alone, in other stacks: the most negative of five caps of unknown dose (Kirsch et al., Applied Physics Letters, 2008), whose shifts were 0.25 to 0.6 V in size (Sivasubramani et al., VLSI Symposium 2007).", "limits": "There is no silicon channel, gate metal or fixed charge, and the layer was put at the interface by hand. The potentials have no explicit long-range electrostatics. PET-MAD's energies favour large dipoles more than r²SCAN's do, so it probably exaggerates differences between layers. The slab's free faces can set its gap. The melt's height is fixed by an assumed volume for each oxide, which the added thickness mostly repeats.", "note": "This is one small glass. Its step scatters from glass to glass by 0.6 to 1.2 V, depending on the layer, so only the mean of many is a prediction. A state's shares are as the DFT code divides it among the atoms, and another division would give other shares.", "zero_of_the_shifts": "The blank only adds HfO₂ to HfO₂, which should shift nothing, yet its vacuum step lies 0.26 ± 0.05 V from that of the stack with no layer, for an unknown cause. So the zero of these shifts is unsure by about that much, and those from the blank were mostly more negative than the measured ones.", "threshold_shift_of_all_cells_V": {"mean": -1.085, "standard_error": 0.088, "cells": 127, "mean_from_the_stack_with_no_layer": -0.816}, "r2SCAN": {"vacuum_step_hafnia_less_silica_eV": -0.516, "slab_gap_eV": 3.955, "highest_filled_state_shares": {"O": 0.96, "Si": 0.01, "Hf": 0.02, "Sr": 0.01, "Ca": 0.01}, "lowest_empty_state_shares": {"O": 0.62, "Si": 0.05, "Hf": 0.13, "Sr": 0.19, "Ca": 0.01}, "threshold_shift_V": -1.164, "largest_force_left_eV_per_angstrom": 0.092, "dopants": {"Ca": {"effective_coordination_number": 5.43, "oxygen_bond_angstrom": 2.353, "share_of_its_oxygens_on_Si": 0.5, "share_of_its_oxygens_on_Hf": 0.75}, "Sr": {"effective_coordination_number": 5.27, "oxygen_bond_angstrom": 2.509, "share_of_its_oxygens_on_Si": 0.63, "share_of_its_oxygens_on_Hf": 0.44}}, "Si_O_Si_bridges": 43, "oxygens_on_one_Si": 11, "O_O_bonds": 0}, "structure_from_the_learned_potentials": {"cell_angstrom": [10.5, 10.5, 29.0], "elements": "O O Si O O Si O Si Si O O O Si O O O O O O O O O O Si O O O O O Si Si O Si Si O O O O Si O O O O Si Si O Si Si Si O O Si Si O Si O O O Si O O O Si O Si O O Si O O O Si O O Hf O O O Hf O Hf O O O O O O Hf O O Hf O O O O O Hf O Hf O Hf O Hf O Hf Hf O Hf Hf Hf O Hf O O Hf O O Hf O Hf O Hf O O O O O O O O Hf Hf O Hf O O O O Hf O Hf O O O O Sr Sr Sr O O O O Ca O O Sr Sr Ca Sr O", "tags": "1011100100000111101111000110011001011110001000101000001011010010000110101212212112111221121111211222112222122221212121221122122111121112222112121111111111111111", "positions_angstrom": [[6.975, 7.272, 11.449], [4.267, 9.809, 8.773], [1.588, 0.86, 11.868], [0.396, 4.55, 16.3], [0.3, 1.663, 11.341], [1.011, 0.326, 6.726], [6.202, 9.382, 6.853], [7.643, 0.275, 11.983], [4.406, 6.244, 7.195], [1.91, 1.123, 5.625], [3.037, 5.492, 7.586], [6.726, 3.792, 5.165], [10.164, 8.204, 6.613], [1.018, 6.287, 10.044], [8.784, 1.192, 12.671], [2.339, 7.293, 12.673], [8.36, 3.315, 11.468], [7.624, 4.59, 7.583], [2.382, 8.692, 10.249], [6.514, 10.333, 13.0], [2.281, 1.613, 13.096], [2.587, 0.718, 10.495], [8.337, 10.475, 7.844], [10.288, 6.881, 9.155], [7.386, 8.302, 8.892], [1.87, 3.928, 9.333], [8.267, 9.564, 11.082], [5.408, 3.419, 7.447], [9.9, 5.67, 8.149], [2.518, 8.736, 11.909], [5.513, 4.659, 14.11], [10.489, 1.35, 7.432], [3.357, 1.663, 6.151], [1.345, 4.778, 10.614], [8.288, 2.269, 6.512], [0.057, 4.187, 11.374], [2.523, 4.873, 11.75], [2.024, 5.25, 14.434], [7.85, 8.124, 10.44], [9.252, 4.658, 5.661], [2.946, 2.609, 7.432], [0.332, 9.541, 6.0], [1.272, 9.772, 12.35], [2.288, 4.052, 7.761], [7.985, 3.82, 6.193], [8.599, 2.178, 9.147], [7.546, 2.59, 10.293], [4.647, 9.438, 7.232], [2.739, 10.017, 9.351], [0.233, 6.815, 5.978], [1.908, 10.267, 7.95], [6.268, 4.406, 8.436], [8.918, 1.454, 7.75], [4.84, 5.424, 5.829], [1.366, 5.827, 15.963], [10.433, 8.205, 8.228], [3.892, 9.376, 12.373], [6.444, 3.705, 9.861], [7.622, 9.087, 7.507], [9.212, 7.184, 10.332], [4.16, 0.255, 6.379], [5.475, 5.844, 8.403], [9.781, 2.678, 12.143], [4.175, 7.852, 6.985], [10.364, 5.351, 6.617], [8.543, 8.26, 6.454], [1.026, 4.237, 6.76], [2.779, 5.763, 13.085], [4.396, 5.674, 13.365], [4.233, 2.712, 5.235], [6.816, 1.275, 10.881], [5.255, 3.833, 5.85], [8.202, 4.382, 16.608], [6.706, 0.772, 23.774], [6.878, 2.717, 19.603], [6.709, 4.272, 23.784], [1.454, 0.77, 23.775], [5.891, 0.745, 20.141], [2.75, 9.513, 23.406], [0.398, 0.723, 19.99], [6.707, 5.995, 19.751], [9.476, 2.52, 22.015], [5.76, 9.693, 17.977], [0.478, 2.625, 18.154], [3.013, 0.806, 20.151], [9.147, 7.772, 23.827], [6.754, 6.019, 21.823], [6.951, 5.87, 16.215], [5.607, 4.285, 20.191], [6.75, 9.522, 21.817], [1.585, 5.966, 19.689], [3.057, 9.871, 18.025], [2.677, 7.645, 19.544], [5.542, 7.808, 20.161], [6.755, 2.529, 21.821], [8.025, 7.611, 19.712], [9.653, 4.162, 18.058], [1.502, 6.016, 21.823], [2.752, 2.516, 23.408], [6.706, 7.773, 23.776], [6.788, 9.344, 19.743], [2.807, 4.411, 19.626], [8.002, 9.519, 23.401], [4.222, 9.515, 22.015], [0.088, 0.77, 22.301], [8.003, 2.518, 23.405], [0.301, 4.203, 20.173], [8.003, 6.019, 23.408], [2.751, 6.014, 23.41], [0.088, 7.769, 22.302], [3.896, 7.766, 23.833], [4.285, 0.844, 18.594], [3.9, 4.265, 23.835], [5.673, 2.393, 18.116], [5.337, 7.767, 22.305], [10.442, 6.053, 18.391], [4.225, 6.017, 22.022], [9.962, 0.829, 18.062], [1.454, 7.766, 23.778], [0.091, 4.27, 22.305], [8.047, 4.54, 19.377], [1.824, 9.523, 19.628], [9.147, 0.767, 23.826], [9.474, 9.52, 22.009], [5.257, 4.706, 15.72], [3.895, 0.761, 23.828], [1.505, 2.526, 21.822], [0.41, 9.405, 18.014], [8.483, 2.131, 18.509], [5.98, 7.798, 15.709], [7.209, 9.08, 16.617], [5.342, 4.269, 22.309], [0.259, 7.894, 20.211], [1.817, 2.612, 19.676], [3.049, 2.28, 18.013], [4.227, 2.519, 22.021], [1.501, 9.517, 21.819], [9.15, 4.267, 23.829], [5.336, 0.767, 22.303], [8.336, 7.413, 16.879], [9.63, 7.898, 18.511], [1.458, 4.269, 23.783], [8.364, 9.763, 18.382], [9.475, 6.019, 22.019], [10.321, 1.116, 16.109], [8.637, 5.594, 12.34], [5.659, 8.056, 13.274], [4.032, 7.756, 17.531], [5.876, 6.023, 17.934], [2.551, 5.846, 17.098], [8.145, 10.128, 15.37], [6.912, 5.585, 14.085], [4.215, 4.214, 17.79], [9.89, 3.219, 13.659], [5.698, 3.196, 13.529], [0.045, 9.433, 15.01], [4.644, 1.308, 12.371], [1.103, 2.788, 15.039], [8.062, 2.094, 14.979], [0.73, 7.264, 15.659]]}, "structure_after_r2SCAN": {"cell_angstrom": [10.5, 10.5, 29.0], "elements": "O O Si O O Si O Si Si O O O Si O O O O O O O O O O Si O O O O O Si Si O Si Si O O O O Si O O O O Si Si O Si Si Si O O Si Si O Si O O O Si O O O Si O Si O O Si O O O Si O O Hf O O O Hf O Hf O O O O O O Hf O O Hf O O O O O Hf O Hf O Hf O Hf O Hf Hf O Hf Hf Hf O Hf O O Hf O O Hf O Hf O Hf O O O O O O O O Hf Hf O Hf O O O O Hf O Hf O O O O Sr Sr Sr O O O O Ca O O Sr Sr Ca Sr O", "tags": "1011100100000111101111000110011001011110001000101000001011010010000110101212212112111221121111211222112222122221212121221122122111121112222112121111111111111111", "positions_angstrom": [[7.008, 7.216, 11.369], [4.267, 9.809, 8.773], [1.567, 0.868, 11.802], [0.442, 4.726, 16.03], [0.292, 1.67, 11.257], [1.011, 0.326, 6.726], [6.202, 9.382, 6.853], [7.629, 0.298, 11.95], [4.406, 6.244, 7.195], [1.91, 1.123, 5.625], [3.037, 5.492, 7.586], [6.726, 3.792, 5.165], [10.164, 8.204, 6.613], [1.045, 6.278, 9.992], [8.788, 1.228, 12.587], [2.339, 7.294, 12.532], [8.352, 3.354, 11.438], [7.624, 4.59, 7.583], [2.336, 8.691, 10.172], [6.455, 10.365, 12.918], [2.256, 1.594, 13.045], [2.581, 0.731, 10.448], [8.337, 10.475, 7.844], [10.288, 6.881, 9.155], [7.386, 8.302, 8.892], [1.89, 3.888, 9.315], [8.266, 9.567, 11.081], [5.408, 3.419, 7.447], [9.9, 5.67, 8.149], [2.477, 8.755, 11.821], [5.564, 4.72, 13.881], [10.489, 1.35, 7.432], [3.357, 1.663, 6.151], [1.347, 4.766, 10.554], [8.288, 2.269, 6.512], [0.045, 4.173, 11.259], [2.519, 4.839, 11.68], [2.193, 5.319, 14.336], [7.876, 8.129, 10.428], [9.252, 4.658, 5.661], [2.946, 2.609, 7.432], [0.332, 9.541, 6.0], [1.219, 9.776, 12.252], [2.288, 4.052, 7.761], [7.985, 3.82, 6.193], [8.599, 2.178, 9.147], [7.539, 2.609, 10.284], [4.647, 9.438, 7.232], [2.739, 10.025, 9.33], [0.233, 6.815, 5.978], [1.908, 10.267, 7.95], [6.268, 4.406, 8.436], [8.918, 1.454, 7.75], [4.84, 5.424, 5.829], [1.442, 5.98, 15.755], [10.433, 8.205, 8.228], [3.827, 9.434, 12.281], [6.424, 3.707, 9.853], [7.622, 9.087, 7.507], [9.266, 7.232, 10.343], [4.16, 0.255, 6.379], [5.475, 5.844, 8.403], [9.782, 2.691, 12.066], [4.175, 7.852, 6.985], [10.364, 5.351, 6.617], [8.543, 8.26, 6.454], [1.026, 4.237, 6.76], [2.85, 5.794, 12.938], [4.473, 5.728, 13.094], [4.233, 2.712, 5.235], [6.812, 1.278, 10.826], [5.255, 3.833, 5.85], [8.27, 4.521, 16.328], [6.833, 0.973, 23.378], [6.965, 2.908, 19.23], [6.836, 4.472, 23.388], [1.582, 0.971, 23.378], [5.987, 0.945, 19.747], [2.878, 9.713, 23.009], [0.509, 0.899, 19.634], [6.837, 6.191, 19.388], [9.603, 2.72, 21.619], [5.86, 9.89, 17.578], [0.599, 2.765, 17.768], [3.133, 0.991, 19.747], [9.275, 7.972, 23.43], [6.881, 6.219, 21.426], [7.04, 6.006, 15.918], [5.705, 4.48, 19.789], [6.878, 9.722, 21.421], [1.725, 6.15, 19.258], [3.153, 10.055, 17.617], [2.808, 7.845, 19.198], [5.656, 8.014, 19.759], [6.882, 2.729, 21.424], [8.136, 7.814, 19.344], [9.761, 4.315, 17.774], [1.63, 6.217, 21.426], [2.88, 2.716, 23.012], [6.834, 7.974, 23.379], [6.89, 9.542, 19.358], [2.918, 4.563, 19.314], [8.13, 9.719, 23.004], [4.35, 9.715, 21.619], [0.216, 0.97, 21.904], [8.13, 2.718, 23.008], [0.411, 4.38, 19.757], [8.13, 6.219, 23.011], [2.879, 6.214, 23.014], [0.215, 7.969, 21.905], [4.023, 7.966, 23.436], [4.391, 1.022, 18.189], [4.028, 4.465, 23.438], [5.805, 2.56, 17.711], [5.464, 7.967, 21.908], [10.511, 6.238, 18.053], [4.352, 6.217, 21.625], [10.046, 0.981, 17.755], [1.582, 7.966, 23.381], [0.219, 4.47, 21.909], [8.15, 4.725, 19.053], [1.938, 9.695, 19.245], [9.275, 0.967, 23.429], [9.602, 9.721, 21.613], [5.286, 4.859, 15.47], [4.023, 0.961, 23.432], [1.632, 2.726, 21.425], [0.517, 9.581, 17.625], [8.591, 2.315, 18.185], [6.051, 7.914, 15.387], [7.302, 9.207, 16.247], [5.469, 4.469, 21.912], [0.386, 8.104, 19.812], [1.936, 2.783, 19.294], [3.158, 2.464, 17.6], [4.355, 2.719, 21.625], [1.628, 9.718, 21.422], [9.278, 4.468, 23.432], [5.464, 0.967, 21.906], [8.433, 7.544, 16.518], [9.738, 8.076, 18.143], [1.586, 4.469, 23.386], [8.463, 9.94, 17.994], [9.603, 6.22, 21.622], [10.344, 1.249, 15.813], [8.804, 5.628, 12.32], [5.614, 8.073, 13.04], [4.15, 7.936, 17.189], [5.96, 6.206, 17.602], [2.553, 6.03, 16.973], [8.252, 10.222, 15.012], [6.974, 5.609, 13.837], [4.344, 4.393, 17.524], [9.944, 3.274, 13.555], [5.694, 3.235, 13.352], [0.161, 9.61, 14.738], [4.625, 1.343, 12.28], [1.198, 2.869, 14.958], [8.096, 2.244, 14.881], [0.857, 7.409, 15.354]]}, "run_times": ["melt and quench of 2 cells with the learned potential PET-MAD, 64 runs (160 atoms): 2,532 to 5,174 s each on 4 vCPUs (AMD EPYC, Intel Xeon).", "r²SCAN relaxation, 127 runs (160 atoms): 103 to 1,049 s each on 16 vCPUs (AMD EPYC, Intel Xeon).", "HSE06 single point, 4 runs (160 atoms): 415 to 643 s each on 16 vCPUs (AMD EPYC)."]}